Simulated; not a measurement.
{"formula": "ZnIrTaO6", "space_group": "P4_2nm", "property": "Bader charges", "method": {"name": "r²SCAN, with Bader's analysis of the density", "program": "our DFT code", "known_error": "In our tests on over 100 crystals, our DFT code's and VASP's mean charges of an element differed by 0.01 e in the median, and by about 0.3 e at most, in perchlorates, where our DFT code's match a calculation with all the electrons."}, "notes": ["A Bader charge is not an oxidation state: in a salt it's usually smaller, and in an alloy it also counts how the atoms share the space.", "Our own script averages the atoms' charges, and gives any maximum of the density on a bond between two like atoms of a non-metal or metalloid to those atoms.", "The values leave out spin–orbit coupling.", "The remaining notes are on the crystal's structure and ground state.", "The magnetic orders were compared without spin–orbit coupling, which is strong on Ir, and can change which is lowest.", "r²SCAN can choose the wrong magnetic order, or give one to a crystal that really has none."], "caution": "The crystal's structure or ground state is in some doubt; see the notes after the results.", "structure": {"cell": {"a": 4.644, "c": 9.282}, "sites": [["Zn", "2a", 0, 0, 0], ["Ir", "2a", 0, 0, 0.3325], ["Ta", "2a", 0, 0, 0.6649], ["O", "4c", 0.1905, 0.1905, 0.4996], ["O", "4c", 0.1996, 0.1996, 0.1742], ["O", "4c", 0.2091, 0.2091, 0.823]], "relaxed_in": "r²SCAN", "starting_structure": "a calculated one from the Alexandria database"}, "values": {"mean_charges_e": {"Zn": 1.43, "Ir": 2.13, "Ta": 3.03, "O": -1.1}, "mean_basin_volumes_Å3": {"Zn": 8.6, "Ir": 11.3, "Ta": 9.1, "O": 11.8}}, "ground_state": {"method": "r²SCAN", "program": "our DFT code", "energy_above_hull_meV_per_atom": 70, "magnetic_order": "antiferromagnetic"}, "notes_on_the_results": {"notes": ["The remaining notes are on the crystal's structure and ground state.", "The ground state's band edges weren't searched for again with spin–orbit coupling, so its gap with that may be too wide.", "Without a U, the gap in r²SCAN of a compound with moments on an open d shell can be several times too narrow.", "By the formula's charges, its Ir has four 5d electrons, and in an octahedron spin–orbit coupling usually leaves such an ion with no moment (J = 0). So the real crystal may well have no moments on Ir, and no order of them. In our tests K₂OsBr₆ and Ba₂YIrO₆ kept their moments even with the coupling, though both are really non-magnetic (Warzanowski et al., doi:10.1103/PhysRevB.108.125120, 2023; and Hammerath et al., arXiv:1707.06027, 2017)."]}, "run_times": {"this_property": ["Our DFT code, r²SCAN single point with Bader charges (36 atoms, 243 k-points, spin-polarised): 50 s on 16 vCPUs (AMD EPYC)."]}}